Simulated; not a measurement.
{"formula": "MgNi2Ga2", "space_group": "P-3m1", "property": "electric field gradients and quadrupole couplings", "method": {"name": "r²SCAN", "program": "dft", "known_error": "In our tests on 74 crystals, 83 quadrupole couplings of various elements lay typically 10% from the measured ones, and within 25% four times in five, though small ones can be far off."}, "notes": ["The gradients are for atoms at rest. Vzz is the tensor's principal value of largest size. A coupling is the size of eQVzz/h, for the isotope's tabulated quadrupole moment Q (Stone, IAEA, INDC(NDS)-0833, 2021)."], "caution": "Some of these results are doubtful; see the notes after them.", "structure": {"cell": {"a": 4.165, "c": 4.772}, "sites": [["Mg", "1a", 0, 0, 0], ["Ni", "2d", "1/3", "2/3", 0.1511], ["Ga", "2d", "1/3", "2/3", 0.6489]], "relaxed_in": "r²SCAN", "starting_structure": "a calculated one from the Alexandria database"}, "values": {"sites": {"Mg": {"Vzz_1e21_V_per_m2": 2.9, "asymmetry": 0.0, "isotope": "25Mg", "quadrupole_coupling_size_MHz": 13.9, "highest_NQR_line_MHz": 4.18}, "Ni": {"Vzz_1e21_V_per_m2": null}, "Ga": {"Vzz_1e21_V_per_m2": -9.76, "asymmetry": 0.0, "Vzz_axis": "along c (towards a neighbouring Ni)", "isotope": "69Ga", "quadrupole_coupling_size_MHz": 40.3, "highest_NQR_line_MHz": 20.2}}}, "ground_state": {"method": "r²SCAN", "program": "dft", "energy_above_hull_meV_per_atom": 71, "magnetic_order": "none"}, "notes_on_the_results": {"notes": ["In 10²¹ V/m², Vzz comes out as −0.23 (asymmetry 0.00) at Ni. That isn't given as a value, since it changes much with the k-points.", "By Löwdin's projections, Ga's p orbital along the axis of Vzz holds 0.99 electrons, and the two across it 0.80 each on average. These counts move charge from anions to cations, so they compare only between sites with like neighbours, and to about 0.03 electron. In our tests an imbalance of under 0.2 electron followed the gradient poorly.", "At Mg, a coarser mesh of k-points may change the gradient by up to a quarter, or by 0.04 × 10²¹ V/m² where it is small."]}, "run_times": {"this_property": ["r²SCAN single point with electric field gradients (5 atoms, 6,174 k-points): 12 s on 16 vCPUs (AMD EPYC).", "r²SCAN single point with electric field gradients (5 atoms, 2,925 k-points): 16 s on 4 vCPUs (AMD EPYC).", "r²SCAN single point (5 atoms, 1,617 k-points): 15 s on 4 vCPUs (AMD EPYC).", "Together these used 5.3 vCPU-minutes."]}}